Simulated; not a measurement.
{"reaction": "ZnHEt → ZnH + Et", "what": "Loss of Et from ethylhydridozinc as a radical, in the gas", "ligands": {"Et": "ethyl"}, "about": "Each species is calculated as one uncharged molecule in vacuum, in its lowest form found, whatever its form in a real solid, liquid or vapour. Molecules are chosen to fill series, and some have never been made.", "series": ["Loss of Et from MHEt as a radical, in the gas", "Loss of X from ZnHX as a radical, in the gas", "Loss of Et from ZnEtZ as a radical, in the gas"], "method": {"program": "The DFT code, in Gaussian basis sets, with all electrons and scalar relativity (X2C).", "structures": "Shapes, conformers and spins were searched with the learned potential OrbMol-v2. The lowest few of each spin were then relaxed in PBE0-D3(BJ), which also gave the harmonic vibrations. That used x2c-TZVPPall on C and H, and the energies' basis on other atoms.", "energies": "Single points on those structures, each with a search for lower electronic states, in x2c-TZVPPall (quadruple zeta from K on) with added diffuse functions, and with no counterpoise correction. Open shells are unrestricted, and so is a singlet where that lowers it. Each species has the spin that is lowest in ωB97M-V, which is the main method. ωB97M(2) is a double hybrid.", "CCSD(T)": "On restricted Hartree–Fock orbitals, in x2c-TZVPPall, plus MP2's change on going to x2c-QZVPPall with added diffuse functions. Hf to Hg instead have cc-pwCVTZ-PP and cc-pwCVQZ-PP, with core potentials. The valence is correlated, with any shells just under it, and the rest is frozen. It isn't extrapolated to a complete basis.", "thermal_terms": "An ideal gas at 1 bar, of rigid rotors with PBE0-D3(BJ)'s unscaled harmonic vibrations. The entropy of modes under about 100 cm⁻¹ is damped by Grimme's formula. Only one conformer counts, so entropies and free energies of floppy molecules are rough. All the methods share these terms, and the spin–orbit shift.", "charges_and_bond_orders": "Intrinsic charges and spin populations come from the DFT code's own form of intrinsic atomic orbitals, and bond orders are Wiberg–Mayer indices in similar orbitals.", "spin_orbit_coupling": "Only degenerate radicals' first-order lowering is counted, from their PBE0 orbitals, or for a free atom from the DFT code's built-in PBE atom."}, "check_against_measurements": "Bonds like this one missed the check: ωB97M-V puts the first bonds of ZnEt2, CdMe2 and HgMe2 15 to 26% over their measured values, and CCSD(T) is high too. On 36 measured main-group bond enthalpies (nearly all to H, halogens or alkyls, and none of them to Ga or In), ωB97M-V is off by a mean of 10 kJ/mol (3.1%), and passes the marks that were set beforehand.", "check_of_the_search": "Of 139 random reactions that were searched again, with 2.5 times the effort and other random starts, 0 of 263 species and 2 of 32 saddles came out over 4 kJ/mol lower. The largest fall in a barrier was 41 kJ/mol (13%). The reaction enthalpies moved by a mean of 0.1 kJ/mol (0.04%). That leaves out 1 whose repeat hadn't ended.", "products_less_reactants": {"enthalpy_at_298_K_kJ_per_mol": {"ωB97M-V": 281.9, "PBE0-D3(BJ)": 267.5, "r²SCAN-D4": 257.8, "ωB97M(2)": 288.4, "CCSD(T)": 298.5}, "agreement": "The 5 values agree on its sign. They span 41 kJ/mol, or 14% of ωB97M-V's.", "its_parts_kJ_per_mol": {"ωB97M-V electronic energy": 296.1, "spin–orbit shift": 0.0, "PBE0-D3(BJ) zero-point energy": -20.2, "heating to 298 K": 6.0}, "PBE0-D3(BJ)_entropy_at_298_K_J_per_mol_K": 162, "ωB97M-V_Gibbs_energy_at_1_bar_kJ_per_mol": {"298 K": 234, "500 K": 201, "700 K": 169}, "D3(BJ)_dispersion's_part_of_PBE0's_value_kJ_per_mol": 5.0}, "the_broken_bond_in_PBE0-D3(BJ)": {"ligand": "Et", "distances_Å": {"Zn–C": 1.939}, "bond_order": 0.51, "relaxed_force_constant_N_per_m": 220, "ligand's_intrinsic_charge_e": -0.57, "ligand's_Bader_charge_e": -0.39, "electronic_energy_to_part_the_unrelaxed_fragments_kJ_per_mol": 322, "their_relaxation_afterwards_kJ_per_mol": {"the rest": -2, "the ligand": -38}}, "ceilings_on_the_rate": {"method": "A rough ceiling, as no path was searched: the equilibrium constant, times the rate at which the two products would rejoin if every collision of hard spheres 5 Å across did so, and at most kT/h. A barrier to rejoining, a change of spin or the need to line up makes the real rate lower, perhaps by powers of ten. It's the forward rate alone, in the high-pressure limit, so a small molecule at a reactor's pressure can be far slower, and a surface far faster. The rates aren't checked against measurements, and an error of 10 kJ/mol changes one 8-fold at 300 °C. The methods share their entropies, whose error can be tenfold too, and isn't in the spread.", "200 °C": {"log10_of_the_rate_per_s": {"ωB97M-V": -12.7, "PBE0-D3(BJ)": -11.1, "r²SCAN-D4": -10.1, "ωB97M(2)": -13.4, "CCSD(T)": -14.6}, "spread_across_methods_in_powers_of_ten": 4.5, "in_ωB97M-V": {"set_by": "the products' parting", "ΔH_kJ_per_mol": 282, "log10_of_the_prefactor_of_exp(−ΔH/RT)_per_s": 18.4}}, "300 °C": {"log10_of_the_rate_per_s": {"ωB97M-V": -7.3, "PBE0-D3(BJ)": -6.0, "r²SCAN-D4": -5.2, "ωB97M(2)": -7.9, "CCSD(T)": -8.9}, "spread_across_methods_in_powers_of_ten": 3.7, "in_ωB97M-V": {"set_by": "the products' parting", "ΔH_kJ_per_mol": 282, "log10_of_the_prefactor_of_exp(−ΔH/RT)_per_s": 18.4}}, "400 °C": {"log10_of_the_rate_per_s": {"ωB97M-V": -3.6, "PBE0-D3(BJ)": -2.5, "r²SCAN-D4": -1.7, "ωB97M(2)": -4.1, "CCSD(T)": -4.9}, "spread_across_methods_in_powers_of_ten": 3.2, "in_ωB97M-V": {"set_by": "the products' parting", "ΔH_kJ_per_mol": 282, "log10_of_the_prefactor_of_exp(−ΔH/RT)_per_s": 18.3}}}, "species": [{"species": "ZnHEt", "name": "ethylhydridozinc", "formula": "C2H6Zn", "spin": "singlet", "starts_relaxed": {"by the learned potential": 24, "by DFT, until clearly higher": 1}, "in_PBE0-D3(BJ)": {"bonds_to_the_centre": [{"ligand": "H", "count": 1, "distances_Å": {"Zn–H": 1.529}, "bond_order": 0.54, "relaxed_force_constant_N_per_m": 216, "ligand's_intrinsic_charge_e": -0.52}, {"ligand": "Et", "count": 1, "distances_Å": {"Zn–C": 1.939}, "bond_order": 0.51, "relaxed_force_constant_N_per_m": 220, "ligand's_intrinsic_charge_e": -0.57}], "angles_degrees": {"C–Zn–H": [180]}, "centre's_charge_e": {"intrinsic": 1.08, "Bader": 0.76}, "dipole_moment_D": 0.6, "highest_filled_level_eV": -7.08, "orbital_gap_eV": 6.6, "zero_point_energy_kJ_per_mol": 185.5, "entropy_at_298_K_J_per_mol_K": 297, "strongest_harmonic_infrared_bands_[cm⁻¹,km/mol]": [[472, 50], [646, 55], [1926, 260], [3028, 72], [3106, 40]], "atoms_Å": "Zn 0.000 0.000 0.000; H -0.446 -0.540 -1.359; C 0.529 -0.326 2.872; C 0.563 0.684 1.725; H -0.475 -0.725 3.036; H 1.184 -1.180 2.685; H 0.851 0.121 3.818; H 1.575 1.088 1.614; H -0.069 1.546 1.967"}}, {"species": "ZnH", "name": "zinc monohydride", "formula": "HZn", "spin": "doublet", "⟨S²⟩_in_ωB97M-V": 0.756, "starts_relaxed": {"by the learned potential": 8, "by DFT, until clearly higher": 1}, "in_PBE0-D3(BJ)": {"bonds_to_the_centre": [{"ligand": "H", "count": 1, "distances_Å": {"Zn–H": 1.599}, "bond_order": 0.59, "relaxed_force_constant_N_per_m": 145, "ligand's_intrinsic_charge_e": -0.54}], "centre's_charge_e": {"intrinsic": 0.54, "Bader": 0.32}, "centre's_intrinsic_spin_population": 0.54, "dipole_moment_D": 0.49, "highest_filled_level_eV": -5.47, "orbital_gap_eV": 3.16, "zero_point_energy_kJ_per_mol": 9.4, "entropy_at_298_K_J_per_mol_K": 204, "strongest_harmonic_infrared_bands_[cm⁻¹,km/mol]": [[1575, 178]], "atoms_Å": "Zn 0.000 0.000 0.000; H -1.233 0.413 0.929"}}, {"species": "Et", "name": "ethyl radical", "formula": "C2H5", "smiles": "[CH2]C", "spin": "doublet", "⟨S²⟩_in_ωB97M-V": 0.753}], "run_times": ["search over shapes, conformers and spins, with the learned potential OrbMol-v2, 3 runs (2 to 9 atoms): 14 to 31 s each on 4 vCPUs (AMD EPYC, Intel Xeon).", "PBE0-D3(BJ) relaxations and vibrations, in the DFT code, 3 runs (2 to 9 atoms): 15 to 32 s each on 4 vCPUs (AMD EPYC).", "single points in four functionals, with PBE0's charges and bond orders, in the DFT code, 3 runs (2 to 9 atoms): 15 to 50 s each on 4 vCPUs (AMD EPYC).", "CCSD(T) in a triple-zeta basis, and MP2 in a quadruple-zeta one, in the DFT code (9 atoms): 20 s on 8 vCPUs (AMD EPYC).", "CCSD(T) in a triple-zeta basis, and MP2 in a quadruple-zeta one, in the DFT code, 2 runs (2 to 7 atoms): 9 to 11 s each on 4 vCPUs (AMD EPYC).", "PBE0-D3(BJ) single points of the two unrelaxed fragments, in the DFT code (2 atoms): 5 s on 4 vCPUs (AMD EPYC)."]}